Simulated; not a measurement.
{"formula": "La2CuZnO6", "space_group": "R-3", "property": "orbital make-up of the electronic states", "method": {"name": "r²SCAN, with Löwdin's projections of the states", "program": "our DFT code", "known_error": "In our tests on 61 crystals, our DFT code and VASP agreed within 0.05 eV on a centre and 1 point on a share nine times in ten, but another choice of orbitals often changes a share by 10 to 60% of itself, and typically moves a centre by 0.1 eV, or by 0.3 for an early metal's d and 0.7 for a metal's p."}, "notes": ["Our DFT code projects the states on free atoms' orbitals, made orthogonal by Löwdin's method, and our own script averages over energy, so counts and shares are approximate.", "A shell's centre is the mean energy of the middle 80% of its filled states, over all its element's atoms, and its marks are the means around their 10% and 90% points. Its count includes its share of the bonds, so a formally empty shell has one too.", "What a shell has below the lowest energy that is counted, as in the 2s bands of N, O and F, is left out, so its count can be short.", "In our tests against measurement (in arXiv:1505.05245 and arXiv:2007.11150), r²SCAN put the d states of Zn and Cd 1.6 to 3.2 eV too high.", "Energies are from the Fermi level, and states are counted down to −12 eV, or −17 for Zn 3d. A shell may have gaps between its marks, so its centre is a mean and needn't be a level. Weight in a distant band can pull a mark far out, and the centre too.", "Densities of states are of both spins, and are converged to about 5%, except beside narrow peaks and in dips. Those at the Fermi level are averaged over about 0.1 eV, so beside a steep edge they take in its tail.", "The rest of the states lies in shells that aren't named, such as most elements' outer s, or in no orbital, as between the atoms. Most metals' empty p shells aren't projected on, so their neighbours' counts and shares take in part of that weight.", "The d shell of La is wide enough to take in part of the neighbours' states, so its weight in the filled states and at the Fermi level can be too high.", "The f shell of La is empty in the free atom, so its count is mixed in from other states, and its weight in the filled states and at the Fermi level depends much on the projection.", "The remaining notes are on the crystal's structure and ground state.", "Without a U, r²SCAN can turn an insulating oxide or halide with moments into a metal.", "r²SCAN can give a metal moments that are too large, or that the real one lacks, and can choose the wrong order."], "caution": "The crystal's structure or ground state is in some doubt; see the notes after the results.", "values": {"filled_shells": {"La 5d": {"electrons_per_atom": 1.1, "centre_eV": -3.12, "lower_mark_eV": -5.7, "upper_mark_eV": -1.6}, "La 4f": {"electrons_per_atom": 0.2, "centre_eV": -2.3, "lower_mark_eV": -5.0, "upper_mark_eV": -1.2}, "Cu 3d": {"electrons_per_atom": 8.9, "centre_eV": -4.19, "lower_mark_eV": -5.9, "upper_mark_eV": -1.8}, "Zn 3d": {"electrons_per_atom": 9.8, "centre_eV": -5.77, "lower_mark_eV": -6.6, "upper_mark_eV": -3.1}, "O 2p": {"electrons_per_atom": 4.9, "centre_eV": -2.77, "lower_mark_eV": -5.8, "upper_mark_eV": -1.1}}, "states_at_the_fermi_level_per_eV_per_atom": 0.14, "mean_states_per_eV_per_atom_in_ranges_from_the_fermi_level": {"−1.5 to 0 eV": 0.49, "−0.3 to 0 eV": 0.16, "0 to 0.3 eV": 0.2, "0 to 1.5 eV": 0.2}, "shares_at_the_fermi_level_percent": {"O 2p": 68, "Cu 3d": 21, "Zn 3d": 5, "La 5d": 1, "La 4f": 1, "the rest": 4}, "states_at_the_fermi_level_per_eV_per_atom_of_its_element": {"La 5d": 0.007, "La 4f": 0.005, "Cu 3d": 0.29, "Zn 3d": 0.067, "O 2p": 0.16}}, "structure": {"cell": {"a": 5.542, "c": 13.214}, "sites": [["La", "6c", 0, 0, 0.2493], ["Cu", "3a", 0, 0, 0], ["Zn", "3b", 0, 0, 0.5], ["O", "18f", 0.0086, 0.4453, 0.7491]], "relaxed_in": "r²SCAN", "starting_structure": "a calculated one from the Alexandria database"}, "ground_state": {"method": "r²SCAN", "program": "our DFT code", "energy_above_hull_meV_per_atom": 46, "magnetic_order": "ferromagnetic"}, "notes_on_the_results": {"notes": ["Within 1.5 eV of the Fermi level the density of states, per eV and atom and averaged over about 0.1 eV, is highest (1.18) at the lower end of that range. Within 1.5 eV of the Fermi level it is lowest (0.079) at the upper end of that range.", "The remaining notes are on the crystal's structure and ground state.", "The Cu ions lie on a symmetry axis and, by a rough count from the net moment, may have their d level partly filled, and no run started from a Jahn–Teller distortion that alternates from ion to ion. So r²SCAN could have missed a gap that needs such a distortion, or an order of the orbitals or charges."]}, "run_times": {"this_property": ["Our DFT code, r²SCAN single point with density of states (10 atoms, 8×8×8 k-mesh, 15×15×15 k-mesh for the density of states, spin-polarised): 62 s on 16 vCPUs (Intel Xeon)."]}}